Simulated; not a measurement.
{"formula": "Pd2ZrAl", "space_group": "R-3m", "property": "plasma frequency and Fermi velocity", "method": {"name": "r²SCAN", "program": "The DFT code and BoltzTraP2 26.3.1", "known_error": "In our tests on 28 metals, its plasma frequencies missed the measured ones by 13% in the median and were mostly too high, most of all in the magnets Fe and FeSn, at 1.7 and 2.6 times the measured."}, "notes": ["BoltzTraP2 interpolated the bands from 344 irreducible k-points. The sums over the Fermi surface are at 300 K, without spin–orbit coupling. The plasma frequency is Drude's, unscreened. All electrons are taken to have one mean free path λ, which isn't calculated. Correlations that make electrons heavier are left out."], "caution": "The crystal's structure or ground state is in some doubt; see the notes after the results.", "structure": {"cell": {"a": 4.461, "c": 11.574}, "sites": [["Pd", "6c", 0, 0, 0.2372], ["Zr", "3a", 0, 0, 0], ["Al", "3b", 0, 0, 0.5]], "relaxed_in": "r²SCAN", "starting_structure": "a calculated one from the Alexandria database"}, "values": {"plasma_frequency_eV": 5.21, "rms_fermi_velocity_1e5_m_per_s": 5.76, "resistivity_times_mean_free_path_1e-16_ohm_m2": 10.8}, "ground_state": {"method": "r²SCAN", "program": "dft", "energy_above_hull_meV_per_atom": 22, "magnetic_order": "none"}, "notes_on_the_results": {"notes": ["On their own k-mesh, these sums have 0.52 states per eV and atom at the Fermi level.", "The remaining notes are on the crystal's structure and ground state.", "The crystal lies 22 meV per atom above another structure of this formula, one from OQMD in space group P6_3/mmc."]}, "run_times": {"this_property": ["r²SCAN single point with band energies, 3 runs (4 atoms, 9×9×9 k-mesh): from 10 s (bands at 146 k-points) to 24 s (bands at 344 k-points) on 4 vCPUs (Intel Xeon), summing to 45 s.", "BoltzTraP2, band interpolation and Boltzmann transport, 2 runs (4 atoms, 3 bands): 5 s (146 irreducible k-points) and 5 s (344 irreducible k-points) on 4 vCPUs (Intel Xeon).", "Together these used 3.7 vCPU-minutes."]}}